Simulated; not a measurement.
{"formula": "HfTi3N4", "space_group": "Pm-3m", "property": "dilute substitutional solute", "of": {"solute": "Pt"}, "method": {"name": "r²SCAN supercell, relaxed in a fixed cell and corrected for its strain", "program": "dft", "known_error": "In pure non-magnetic metals, plain r²SCAN missed 22 measured heats of solution by 0.13 eV on average and up to 0.5, 32 changes of volume by 0.6 Å³ and up to 3.8, with transition metals' the worst, and 18 bindings with a vacancy by 0.07 eV and up to 0.2, and all three heats at saturation were 0.3 to 0.7 eV too high; no compound was checked."}, "notes": ["One atom of Pt took the place of one of N or Ti or Hf in a supercell of 72 atoms that repeats every 9.7 Å, and the atoms were relaxed in the fixed cell. Each of four unlike sites was calculated.", "No site between the atoms was calculated. Each relaxation kept its starting symmetry, so a lower form with less would have been missed. Zero-point motion and the entropy of vibrations are left out.", "An element's sites are numbered in the order in which the structure lists them.", "The values leave out spin–orbit coupling."], "caution": "Some of these results are doubtful; see the notes after them.", "values": {"replaces": "N", "site": ["N", "1b", 0.5, 0.5, 0.5], "heat_of_solution_from_its_element_eV": 1.85, "chemical_potential_of_the_replaced_atom_for_that_heat_from_its_element_eV": -2.92, "heat_of_solution_at_saturation_eV": 3.38, "change_of_volume_Å3_per_solute_atom": 15.0}, "structure": {"cell": {"a": 4.325}, "sites": [["Hf", "1a", 0, 0, 0], ["Ti", "3c", 0, 0.5, 0.5], ["N", "1b", 0.5, 0.5, 0.5], ["N", "3d", 0.5, 0, 0]], "relaxed_in": "r²SCAN", "starting_structure": "an ordered model of a disordered alloy, made by putting other elements into a structure from the Materials Project or the Crystallography Open Database and relaxing it with the learned potential PET-OMat"}, "ground_state": {"method": "r²SCAN", "program": "dft", "energy_above_hull_meV_per_atom": 37, "magnetic_order": "none"}, "notes_on_the_results": {"notes": ["Its heat of solution on N1 is 1.85 eV, counted from fcc Pt (space group Fm-3m). That is for the growth of the host that favours the solute most, with a chemical potential, counted from the element at 0 K, of −2.92 eV for N, in equilibrium with solid HfN from OQMD and solid Ti₆N₅ from Alexandria. It would be 4.28 eV on N2, 4.69 eV on Ti and 5.85 eV on Hf, in the growth that favours each. So those differences aren't site preferences. In a growth in which the host is poorest in N, the Pt prefers the site of N1 to that of Ti by 4.00 eV. In a growth in which the host is poorest in Ti, the Pt prefers the site of N1 to that of Ti by 1.67 eV. In a growth in which the host is poorest in Hf, the Pt prefers the site of N1 to that of Ti by 1.67 eV. At saturation the heat on N1 is 3.38 eV, with chemical potentials, counted from the elements at 0 K, of −1.11 eV for Pt and −2.50 eV for N, in equilibrium with solid TiN from the Materials Project and solid HfPt from the Materials Project. The higher that is, the less dissolves. The host lies 37 meV per atom above its competing phases, which set the chemical potentials. Its own atoms' are on average that much higher, and one element's may be several times that, which would shift the heats.", "Relaxing moves the nearest atoms: 6 Ti by 0.26 Å outwards on average. By the cell's stress and the host's bulk modulus, each atom of Pt would swell the crystal by 15.0 Å³, or 148% of a mean atom's volume. For the fixed cell's strain, 0.18 eV has been taken off its energy there. For so large a misfit, larger cells changed the heats by up to 0.2 eV in our tests. The Pt has next to no moment.", "The remaining notes are on the crystal's structure and ground state.", "Another structure of this formula, one from Alexandria in space group Cmmm, lies 6 meV per atom below the crystal."]}, "run_times": {"this_property": ["Choice of a supercell: 2 s on 16 vCPUs (AMD EPYC).", "r²SCAN single point, 11 runs: from 27 s (8 atoms, 1,944 k-points) to 4.2 min (72 atoms, 6×6×6 k-mesh) on 16 vCPUs (AMD EPYC), summing to 18 min.", "r²SCAN relaxation in a fixed cell, 9 runs (72 atoms, 3×3×3 k-mesh): from 28 s (5 steps) to 1.8 min (9 steps) on 16 vCPUs (AMD EPYC), summing to 7.5 min.", "Together these used 6.8 vCPU-hours.", "Its runs, timed or not, include those on the perfect crystal, but not any shared ones behind its elements' energies and its competing phases."]}}